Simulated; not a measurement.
{"formula": "BaAlH5", "space_group": "Pna2_1", "property": "electronic permittivity and Born charges", "method": {"name": "HSE06 perturbation theory, with the ions held, on the structure from r²SCAN", "program": "dft", "known_error": "In our tests of HSE06 on 19 crystals without moments, the electronic permittivity was typically 2% from the measured one, and at worst 35% too low."}, "notes": ["The indices and the reflectance, at normal incidence, hold well below the gap and above the vibrations, and the polarisability is by Clausius and Mossotti's relation. A single permittivity is a mean over directions, and the single index and the reflectance follow from the mean electronic permittivity. The principal indices are listed lowest first, and the birefringence is their spread.", "Tensors have x along a and y in the plane of a and b, and a Born tensor is that of the atom at its site's listed position, with a row for each direction of the field. An element's sites are numbered in the structure's order.", "The structure's stability wasn't tested in HSE06.", "The remaining notes are on the crystal's structure and ground state.", "The gap in r²SCAN is typically 20 to 30% too narrow, by our tests."], "caution": "Some of these results are doubtful; see the notes after them.", "values": {"electronic_permittivity": 4.26, "refractive_index": 2.06, "principal_refractive_indices": [2.05, 2.06, 2.08], "birefringence": 0.03, "reflectance_below_the_gap": 0.121, "electronic_polarisability_Å3_per_formula_unit": 10.2, "electronic_permittivity_tensor": [[4.24, 0, 0], [0, 4.2, 0], [0, 0, 4.33]], "born_charges_e": [{"site": "Ba", "mean": 2.64, "tensor": [[2.72, -0.33, -0.04], [-0.33, 2.56, -0.08], [-0.02, -0.08, 2.63]]}, {"site": "Al", "mean": 2.22, "tensor": [[1.98, 0.21, -0.07], [0.12, 2.19, -0.04], [0.04, 0.19, 2.5]]}, {"site": "H1", "mean": -1.04, "tensor": [[-0.79, -0.1, 0.16], [-0.1, -1.08, 0.4], [0.18, 0.4, -1.25]]}, {"site": "H2", "mean": -0.93, "tensor": [[-0.92, -0.06, 0.07], [-0.03, -0.87, 0.12], [0.06, 0.12, -1.01]]}, {"site": "H3", "mean": -0.99, "tensor": [[-0.93, -0.14, -0.01], [-0.09, -1.14, -0.09], [0, -0.02, -0.9]]}, {"site": "H4", "mean": -0.93, "tensor": [[-1.06, -0.01, -0.02], [0.14, -0.76, 0.04], [-0.02, 0.07, -0.99]]}, {"site": "H5", "mean": -0.97, "tensor": [[-1.0, 0.09, -0.08], [0.03, -0.91, -0.05], [-0.11, -0.05, -0.98]]}]}, "structure": {"cell": {"a": 9.171, "b": 7.039, "c": 5.084}, "sites": [["Ba", "4a", 0.1864, 0.1549, 0], ["Al", "4a", 0.0409, 0.6535, 0.0264], ["H", "4a", 0.0078, 0.5524, 0.3473], ["H", "4a", 0.0781, 0.7865, 0.7534], ["H", "4a", 0.0843, 0.8421, 0.2308], ["H", "4a", 0.1406, 0.3038, 0.5219], ["H", "4a", 0.2062, 0.5436, 0.0408]], "relaxed_in": "r²SCAN", "starting_structure": "a calculated one from the Materials Project"}, "ground_state": {"method": "r²SCAN", "program": "dft", "energy_above_hull_meV_per_atom": 0, "magnetic_order": "none"}, "notes_on_the_results": {"notes": ["Those differ slightly, which adds to the error of any difference between the runs, and can by itself fail a check.", "The field's k-mesh was a little too coarse. So HSE06's response is corrected by two thirds of the change that r²SCAN shows from that mesh to a converged one, since HSE06's electronic permittivity changed by about that share in our tests. Uncorrected, the mean electronic permittivity is 4.21."]}, "run_times": {"this_property": ["HSE06 single point (28 atoms, 12 k-points): 26 s on 16 vCPUs (Intel Xeon).", "HSE06 DFPT permittivity and Born charges with their ground state (28 atoms, 12 k-points): 6.1 min on 16 vCPUs (Intel Xeon).", "r²SCAN DFPT permittivity and Born charges with their ground state (28 atoms, 12 k-points): 27 s on 16 vCPUs (Intel Xeon).", "r²SCAN DFPT permittivity and Born charges with their ground state (28 atoms, 36 k-points, further k-points of its own for the field's response): 21 s on 16 vCPUs (AMD EPYC).", "Together these used 2.0 vCPU-hours."]}}